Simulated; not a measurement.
{"formula": "NiMnI6", "space_group": "C2/m", "property": "band gap", "method": {"name": "HSE06, without phonons or spin–orbit coupling", "program": "dft", "known_error": "In our tests HSE06 left no gap in two magnets that are measured to have one of about 1 eV or more."}, "notes": ["The calculation keeps the crystal's symmetry, so it could miss a gap that needs orbitals or charges to order, or atoms to pair.", "The remaining notes are on the crystal's structure and ground state.", "r²SCAN+U+rVV10 can choose the wrong magnetic order, or give one to a crystal that really has none."], "caution": "Some of these results are doubtful; see the notes after them.", "structure": {"cell": {"a": 7.035, "b": 12.114, "c": 7.027, "beta": 116.65}, "sites": [["Ni", "2a", 0, 0, 0], ["Mn", "2d", 0, 0.5, 0.5], ["I", "4i", 0.2407, 0, 0.7544], ["I", "8j", 0.249, 0.1607, 0.2465]], "relaxed_in": "r²SCAN+U+rVV10 (U = 2.4 eV on Ni and 1.7 eV on Mn)", "starting_structure": "a calculated one from the Alexandria database"}, "values": {"band_gap_eV": 0.0, "sizes_of_the_largest_moments_within_atomic_spheres_μB": {"Mn": 4.19, "Ni": 1.51, "I": 0.13}}, "ground_state": {"method": "r²SCAN+U+rVV10", "program": "dft", "energy_above_hull_meV_per_atom": 149, "band_gap_eV": 0.0, "band_gap_with_spin_orbit_eV": 0.0, "magnetic_order": "ferrimagnetic"}, "notes_on_the_results": {"notes": ["Neither spin has a gap at the Fermi level in HSE06.", "HSE06's run for the gap ends with other moments than the ground state's: the net moment per formula unit goes from 2.38 to 1.96 μB.", "The remaining notes are on the crystal's structure and ground state.", "The crystal's relaxation moved far from the starting structure.", "The crystal comes out as a metal with its U, which suits insulators: a U favours moments, and an order of charges or orbitals that would open a gap can be missed."]}, "run_times": {"this_property": ["HSE06 single point with band energies, 2 runs (8 atoms, 63 k-points, bands at 10 k-points, spin-polarised): 63 s to 1.8 min each on 16 vCPUs (Intel Xeon).", "PBEsol+U single point, 2 runs (8 atoms, 8 k-points, spin-polarised): 9 to 10 s each on 4 vCPUs (Intel Xeon).", "PBEsol+U search for the lowest filling of the orbitals (8 atoms, 8 k-points, spin-polarised, light settings): 12 s on 4 vCPUs (Intel Xeon).", "Together these used 47 vCPU-minutes."]}}